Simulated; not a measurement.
{"formula": "Na3OsN3", "space_group": "Cmcm", "property": "spin–orbit splittings at the band edges", "method": {"name": "r²SCAN with spin–orbit coupling", "program": "dft", "known_error": "In our tests on 11 semiconductors with no atom heavier than tellurium, r²SCAN's split-off energies were typically 5% under the measured ones (in Carrier and Wei, arXiv:cond-mat/0403409), while its gaps are usually too narrow, and its spin splittings have had only one test against measurement (Sakano et al., arXiv:1205.3005)."}, "notes": ["The bands, and so the gap, were made self-consistent with spin–orbit coupling, with no atom moved.", "The crystal has an inversion, which with time reversal keeps every level twofold, so no band's spins are split.", "Coordinates of k are in the reciprocal axes of the conventional cell.", "The remaining notes are on the crystal's structure and ground state.", "One of its competing phases is an azide, and r²SCAN makes azides too stable beside N₂. So an azide can seem stable though the real one would release energy by giving off N₂.", "The gap in r²SCAN is typically 20 to 30% too narrow, by our tests."], "structure": {"cell": {"a": 8.359, "b": 10.524, "c": 5.069}, "sites": [["Na", "4c", 0, 0.1029, 0.25], ["Na", "8g", 0.2083, 0.3904, 0.25], ["Os", "4c", 0, 0.7015, 0.25], ["N", "4c", 0, 0.8688, 0.25], ["N", "8g", 0.184, 0.6214, 0.25]], "relaxed_in": "r²SCAN", "starting_structure": "a guess, made by putting other elements into another crystal's structure, and relaxing or resizing it with learned potentials"}, "values": {"r²SCAN_gap_without_the_coupling_eV": 2.26, "r²SCAN_gap_with_the_coupling_eV": 2.26, "valence_top_at": "near k = (0, 0.67, 0)", "conduction_bottom_at": "near k = (0.75, 0, 0)", "valence_spin_splitting_meV": 0, "valence_spin_splitting_coefficient_α_eV_Å": 0, "conduction_spin_splitting_meV": 0, "conduction_spin_splitting_coefficient_α_eV_Å": 0}, "ground_state": {"method": "r²SCAN", "program": "dft", "energy_above_hull_meV_per_atom": 0, "magnetic_order": "none"}, "notes_on_the_results": {"notes": ["Without the coupling, neither edge is a threefold level that lies clear of the other bands, so no split-off energy is given."]}, "run_times": {"this_property": ["r²SCAN+SOC single point with band energies (14 atoms, 48 k-points, with a search for the band edges over many further k-points): 12 s on 16 vCPUs (Intel Xeon)."]}}